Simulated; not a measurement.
{"formula": "LiHfON", "space_group": "P4/mmm", "property": "relaxed structure and formation energy", "method": {"name": "r²SCAN", "program": "dft", "known_error": "On compounds other than oxides and halides in our tests, it missed measured formation enthalpies by 0.06 eV per atom and volumes by 1.6% on average. Its competing phases and elements may have used any of our builds. Put on one zero, their energies agreed within 0.13 meV per atom in nine of ten, but about one magnetic run in fifty ended in another state."}, "notes": ["A learned potential took the relaxation's first steps, and DFT finished it. No distortion of lower symmetry was looked for, except any that an order of spins or orbitals brings, so the crystal may be unstable against one.", "The values with spin–orbit coupling rest on a further run, with no atom moved. All the others leave it out.", "The hull is built from a list of measured and predicted phases of these elements, in the same method. Most of those were relaxed by a learned potential and then loosely by DFT, which in a few left the potential's cell as it was.", "In our tests the cohesive energies of 22 transition metals missed by 0.4 eV per atom on average, and a compound carries its elements' errors in proportion.", "The formation energy is relative to bcc Li, hcp Hf, O₂ molecules and N₂ molecules.", "Our list of phases has no other structure of this formula, so none was compared.", "Its two gaps alone don't show whether spin–orbit coupling has inverted the bands."], "caution": "Some of these results are doubtful; see the notes after them.", "values": {"formation_energy_eV_per_atom": -2.357, "energy_above_hull_meV_per_atom": 36, "cohesive_energy_eV_per_atom": 6.25, "band_gap_eV": 0.21, "gap_is_direct": true, "least_direct_gap_eV": 0.21, "density_g_per_cm3": 8.74, "volume_Å3_per_atom": 10.23, "magnetic_order": "none", "formation_energy_with_spin_orbit_eV_per_atom": -2.356, "band_gap_with_spin_orbit_eV": 0.13, "least_direct_gap_with_spin_orbit_eV": 0.13, "dimensions_of_bonding": 3, "is_polar": false, "nearest_neighbours_Å": {"Hf–O": 2.09, "Li–N": 2.09}, "neighbours": {"Li": "2 N at 2.09 Å and 4 O at 2.21 Å [LiN₂O₄ octahedron]", "Hf": "2 O at 2.09 Å and 4 N at 2.21 Å [HfO₂N₄ octahedron]", "O": "2 Hf at 2.09 Å and 4 Li at 2.21 Å", "N": "2 Li at 2.09 Å and 4 Hf at 2.21 Å"}, "shortest_distances_of_other_pairs_Å": {"Li–Hf": 3.04, "Li–Li": 3.13, "Hf–Hf": 3.13}, "lowest_mixture_of_other_formulas": [{"formula": "LiHf2N3", "space_group": "Immm", "share_of_atoms": 0.5, "formation_energy_eV_per_atom": -1.78, "structure_is_by_analogy": true}, {"formula": "Li2HfO3", "space_group": "C2/c", "share_of_atoms": 0.5, "formation_energy_eV_per_atom": -3.007, "structure_is_from": "the Materials Project"}], "energy_above_that_mixture_meV_per_atom": 36}, "structure": {"cell": {"a": 3.128, "c": 4.183}, "sites": [["Li", "1a", 0, 0, 0], ["Hf", "1d", 0.5, 0.5, 0.5], ["O", "1c", 0.5, 0.5, 0], ["N", "1b", 0, 0, 0.5]], "relaxed_in": "r²SCAN", "before_relaxation": {"source": "a calculated one from the Open Quantum Materials Database", "space_group": "P4/mmm", "cell": {"a": 3.114, "c": 4.183}, "sites": [["Li", "1a", 0, 0, 0], ["Hf", "1d", 0.5, 0.5, 0.5], ["O", "1c", 0.5, 0.5, 0], ["N", "1b", 0, 0, 0.5]]}}, "notes_on_the_results": {"notes": ["With a gap as narrow as this crystal's, r²SCAN can put the wrong valley lowest, as it does in Ge.", "Through its 4 O and 2 N, Li shares edges with 4 Li and 8 Hf, and corners with 6 Li (Li–N/O–Li 180°). Through its 2 O and 4 N, Hf shares edges with 8 Li and 4 Hf, and corners with 6 Hf (Hf–O/N–Hf 180°).", "The relaxed crystal is itself among the listed phases, one from OQMD.", "No moments survive from a start with parallel spins.", "The band gap is direct, at Γ.", "In r²SCAN, a gap as narrow as this crystal's is often half the real one, or less."]}, "run_times": {"relaxation_and_ground_state": ["The learned potential PET-MAD, first guess at the structure, which DFT may not use (4 atoms): 33 s on 4 vCPUs (AMD EPYC).", "r²SCAN single point, 5 runs (4 atoms): from 3 s (256 k-points, light settings) to 7 s (256 k-points, spin-polarised, light settings) on 4 vCPUs, summing to 28 s.", "r²SCAN relaxation (4 atoms, 567 k-points, 5 steps): 6 s on 4 vCPUs (Intel Xeon 6975P-C).", "r²SCAN single point with band energies, 3 runs (4 atoms, 490 k-points): from 3 s (bands at 3 k-points) to 9 s (bands at 258 k-points) on 4 vCPUs (Intel Xeon), summing to 18 s.", "r²SCAN+SOC single point with band energies, 2 runs (4 atoms, 256 k-points): 6 s (with a search for the band edges over many further k-points) and 7 s (bands at 10 k-points) on 4 vCPUs (AMD EPYC).", "Together these used 6.5 vCPU-minutes."]}}